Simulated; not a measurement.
{"formula": "SrAl2O4", "space_group": "Ama2", "property": "band gap", "method": {"name": "HSE06, without phonons or spin–orbit coupling, but for the values that name the coupling", "program": "dft"}, "caution": "The crystal's structure or ground state is in some doubt; see the notes after the results.", "structure": {"cell": {"a": 8.49, "b": 8.859, "c": 5.127}, "sites": [["Sr", "4b", 0.25, 0.0043, 0], ["Al", "8c", 0.054, 0.1744, 0.4664], ["O", "4a", 0, 0, 0.3334], ["O", "4b", 0.25, 0.2033, 0.3744], ["O", "8c", 0.0449, 0.1774, 0.8085]], "relaxed_in": "r²SCAN", "starting_structure": "a calculated one from the Open Quantum Materials Database"}, "values": {"band_gap_eV": 5.56, "gap_type": "direct", "valence_top_at": "Γ", "conduction_bottom_at": "Γ", "least_direct_gap_eV": 5.56, "band_gap_with_spin_orbit_eV": 5.56}, "measured": ["Measured on SrAl2O4 (P21): band gap 6.5 eV.", "Measured on SrAl2O4 (P21): optical gap 6.5 eV (onset of fundamental absorption in VUV spectra)."], "ground_state": {"method": "r²SCAN", "program": "dft", "energy_above_hull_meV_per_atom": 15, "band_gap_eV": 4.51, "magnetic_order": "none"}, "notes_on_the_results": {"notes": ["Spin–orbit coupling doesn't change the gap in r²SCAN on this structure, and so is taken not to change HSE06's.", "The remaining notes are on the crystal's structure and ground state.", "The crystal lies 15 meV per atom above another structure of this formula, a measured one (COD 2002284) in space group P2_1."], "on_the_method": {"known_error": "In our tests on crystals other than halides to which it gave 4 to 6 eV, HSE06 missed 14 measured band gaps by 0.4 eV on average, nearly always too narrow, and 28 edges of absorption by as much, either way."}}, "run_times": {"this_property": ["HSE06 single point with band energies (14 atoms, 32 k-points, bands at 1 k-point): 20 s on 16 vCPUs (AMD EPYC).", "r²SCAN+SOC single point with band energies (14 atoms, 48 k-points, with a search for the band edges over many further k-points): 26 s on 16 vCPUs (AMD EPYC).", "Together these used 12 vCPU-minutes.", "Of these, the runs added for a study of the band edges with spin–orbit coupling (methods run: r²SCAN+SOC) used 6.9 vCPU-minutes.", "A calculation may also rest on runs that weren't added for it."]}}